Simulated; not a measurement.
{"formula": "MnPd5S", "space_group": "P4/mmm", "property": "surface energy and work function", "of": {"face": "(1 0 0)", "termination": "half a plane of MnPd2, with Pd3S at 1.97 Å beneath it as cut"}, "method": {"name": "r²SCAN on a slab", "program": "dft", "known_error": "In our r²SCAN tests on four faces of Fe and Ni, work functions were 0.25 to 1.0 eV too low, and Fe's mean surface energy matched measurement; other magnets' are untested."}, "notes": ["The slab was started in the crystal's magnetic order, and no other was tried at the face.", "The surface stress is rough: in our test on one face of a metal, it went from 0.8 to 1.9 N/m with the mesh and the thickness.", "The moments are sizes, for each element's outermost atoms, however deep those lie. Each is within a sphere whose radius is about 0.4 of its atom's shortest bond, so a change in that bond at the face changes the value by that alone.", "The cut leaves half of one plane on each side, and a face that ends in a whole plane can have very different values.", "The cut breaks 25.9 Pd–Pd (2.78 to 2.92 Å), 14.8 Mn–Pd (2.78 Å) and 7.4 Pd–S (2.45 Å) bonds per nm², for the two new faces together.", "The slab is bare and stoichiometric. A learned potential (PET-OMat) chose its cut and starting positions, from which r²SCAN relaxed it, with its middle held. A reconstruction may have been missed, and no other thickness was tried.", "The remaining notes are on the crystal's structure and ground state.", "r²SCAN can give a metal moments that are too large, or that the real one lacks, and can choose the wrong order."], "structure": {"cell": {"a": 3.936, "c": 6.856}, "sites": [["Mn", "1a", 0, 0, 0], ["Pd", "1c", 0.5, 0.5, 0], ["Pd", "4i", 0, 0.5, 0.2867], ["S", "1d", 0.5, 0.5, 0.5]], "relaxed_in": "r²SCAN", "starting_structure": "a calculated one, made by putting other elements into a structure from the Materials Project or the Crystallography Open Database and relaxing it with the learned potential PET-OMat", "slab": {"atoms": 42, "thickness_A": 11.8, "surface_cell": {"a": 3.94, "b": 13.71, "gamma": 90.0}}}, "values": {"surface_energy_J_per_m2": 1.44, "work_function_eV": 4.56, "tensile_surface_stress_averaged_over_directions_N_per_m": 1.3, "outer_atoms_move_out_from_slab_middle_A": {"Mn": -0.17, "Pd": -0.09}, "moment_within_spheres_of_topmost_atoms_μB": {"Mn": 4.31}, "their_moment_within_spheres_in_the_crystal_μB": {"Mn": 4.31}}, "ground_state": {"method": "r²SCAN", "program": "dft", "energy_above_hull_meV_per_atom": 0, "magnetic_order": "antiferromagnetic"}, "notes_on_the_results": {"notes": ["Another cut of this face gives 1.4 J/m², as the mean of its two sides."]}, "run_times": {"this_property": ["The learned potential PET-OMat, first guess at the structure, which DFT may not use (14 atoms): 9 s on 4 vCPUs (AMD EPYC).", "The learned potential PET-OMat, screening and relaxations of candidate slabs, 3 runs (at most 96 atoms): from 58 s (1 face) to 3.4 min (11 faces) on 16 vCPUs, summing to 5.7 min.", "r²SCAN relaxation in a fixed cell (28 atoms, 49 k-points, spin-polarised, cell with vacuum, 4 steps): 4.8 min on 4 vCPUs (Intel Xeon Platinum 8259CL).", "r²SCAN relaxation in a fixed cell, 4 runs (42 atoms, 30 k-points, spin-polarised, cell with vacuum): from 2.6 min to 4.5 min (both of those: 5 steps) on 16 vCPUs (Intel Xeon), summing to 15 min.", "r²SCAN single point, 2 runs (28 atoms, spin-polarised): 83 s (500 k-points) and 6.1 min (100 k-points, cell with vacuum) on 4 vCPUs.", "r²SCAN single point, 6 runs (spin-polarised): from 42 s (14 atoms, 952 k-points) to 6.3 min (42 atoms, 56 k-points, cell with vacuum) on 16 vCPUs (Intel Xeon), summing to 20 min.", "Together these used 12 vCPU-hours.", "These runs were for 5 cuts of its faces together."]}}